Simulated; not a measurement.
{"material": "amorphous SiO₂/largely crystalline HfO₂ with an oxide layer of 75% Ta and 25% Pr", "family": "dipole layers between amorphous silica and largely crystalline hafnia", "design": {"dopant": "Pr", "codopant": "Ta", "share": 75}, "added_cations_1e14_per_cm2": {"Pr": 1.81, "Ta": 5.44}, "method": "Learned potentials made this structure. NEP89 quenched the two films, and PET-MAD relaxed them, and then, with every mass set to 25 u, melted the middle of the stack at 5000 K, held it at 3200 K for 4.5 ps, cooled it to 1400 K in 9 ps and then to 100 K, and relaxed it. r²SCAN in our DFT code at 500 eV (PAW, Γ point, dipole correction) then relaxed it for up to 12 steps, towards 0.12 eV/Å. Atoms tagged 0 stayed where the potentials put them, and those tagged 2 moved as one body. The undoped stacks' and crystalline oxides' values were calculated beforehand in our DFT code, with the same PAW files. A threshold shift is the vacuum step of a blank, which is the same stack with a layer of HfO₂, less this stack's. The learned potential is poor for open 4f shells, so it melted La in place of Pr, and only the DFT relaxation tells the two apart. There Pr is trivalent, with its 4f electrons held in the core, so their levels are left out of the gap.", "check_against_measurements": "This method missed its check: for six elements, differences between mean shifts were 0.32 V off, where 0.25 was allowed and predicting no change gives 0.44. That supports a large change's direction, and not its size. The other quantities are unchecked. No measured shift was compared for Pr.", "limits": "There is no silicon channel, gate metal or fixed charge, and the layer was put at the interface by hand. The potentials have no explicit long-range electrostatics. PET-MAD's energies favour large dipoles more than r²SCAN's do, so it probably exaggerates differences between layers. The slab's free faces can set its gap. The melt's height is fixed by an assumed volume for each oxide, which the added thickness mostly repeats.", "note": "This is one small glass. Its step scatters from glass to glass by 0.6 to 1.2 V, depending on the layer, so only the mean of many is a prediction. A state's shares are as our DFT code divides it among the atoms, and another division would give other shares.", "caution": "Some of these results are doubtful; see the notes after them.", "zero_of_the_shifts": "The blank only adds HfO₂ to HfO₂, which should shift nothing, yet its vacuum step lies 0.26 ± 0.05 V from that of the stack with no layer, for an unknown cause. So the zero of these shifts is unsure by about that much, and those from the blank were mostly more negative than the measured ones. This layer's mean shift is negative from the blank and positive from the stack with no layer, so the calculation doesn't show which way it moves a threshold.", "threshold_shift_of_all_cells_V": {"mean": -0.26, "standard_error": 0.074, "cells": 127, "mean_from_the_stack_with_no_layer": 0.009}, "r2SCAN": {"vacuum_step_hafnia_less_silica_eV": -0.621, "slab_gap_eV": 3.628, "highest_filled_state_shares": {"Si": 0.0, "O": 0.95, "Hf": 0.04, "Pr": 0.0, "Ta": 0.0}, "lowest_empty_state_shares": {"Si": 0.0, "O": 0.35, "Hf": 0.08, "Pr": 0.01, "Ta": 0.56}, "threshold_shift_V": -0.853, "largest_force_left_eV_per_angstrom": 0.041, "dopants": {"Pr": {"effective_coordination_number": 5.42, "oxygen_bond_angstrom": 2.375, "share_of_its_oxygens_on_Si": 0.18, "share_of_its_oxygens_on_Hf": 0.73}, "Ta": {"effective_coordination_number": 4.67, "oxygen_bond_angstrom": 1.918, "share_of_its_oxygens_on_Si": 0.0, "share_of_its_oxygens_on_Hf": 0.88}}, "Si_O_Si_bridges": 47, "oxygens_on_one_Si": 2, "O_O_bonds": 0}, "structure_from_the_learned_potentials": {"cell_angstrom": [10.5, 10.5, 30.0], "elements": "Si Si O O O O O Si O O Si O O O Si O O O Si O O Si Si O O O O Si O O O O Si O Si O Si O Si O O O O O Si O Si Si Si O O Si Si O O O O O O Si O O O O O Si O Si Si O Si O O O O Hf O Hf Hf Hf O O O O O O Hf Hf Hf O O O Hf Hf Hf O O O O O Hf O O O O Hf Hf O O Hf O Hf O O O Hf Hf O O O Hf Hf O O Hf O Hf Hf O Hf O Hf O O O O O O O O O O O O O O O O Pr O O O O O Ta O Ta Ta O O O O Ta O Pr O O O Ta Ta", "tags": "00011101010000001100100100011011000111101101111110000000010110110001011022212212211211211212211211212222111122221212121212111122212211111111222211111111111111111111111111", "positions_angstrom": [[7.484, 8.54, 6.321], [7.099, 0.85, 6.31], [1.597, 6.34, 5.979], [5.635, 0.641, 12.088], [5.52, 4.388, 12.285], [8.141, 0.249, 11.646], [4.735, 9.194, 8.988], [3.351, 8.619, 11.866], [6.748, 2.186, 5.443], [0.166, 0.564, 11.128], [2.865, 2.581, 6.446], [6.34, 3.605, 7.554], [8.898, 7.745, 6.368], [1.711, 3.65, 6.01], [1.023, 4.974, 6.621], [5.766, 0.5, 7.21], [2.883, 4.958, 12.406], [8.15, 4.871, 12.044], [5.43, 6.338, 6.085], [4.28, 2.982, 5.806], [7.072, 2.628, 11.035], [6.027, 9.98, 8.46], [9.657, 0.68, 8.14], [3.548, 6.57, 17.272], [5.428, 6.012, 7.7], [2.886, 7.628, 7.936], [1.308, 4.886, 8.223], [4.0, 3.903, 11.932], [1.654, 6.292, 10.424], [9.919, 5.189, 6.429], [6.599, 0.385, 9.652], [9.879, 5.104, 10.079], [6.574, 5.019, 8.337], [10.076, 2.051, 8.934], [5.82, 3.424, 6.013], [1.663, 2.644, 10.313], [6.854, 1.042, 11.086], [3.726, 2.41, 12.581], [1.779, 6.09, 12.034], [6.456, 7.503, 5.655], [3.767, 1.147, 10.291], [9.966, 3.039, 11.569], [7.07, 8.876, 7.869], [2.352, 7.517, 12.666], [6.826, 4.198, 11.341], [6.548, 4.938, 9.935], [9.721, 4.643, 11.616], [4.032, 0.952, 11.899], [9.443, 9.986, 10.881], [3.097, 2.569, 8.046], [2.08, 8.963, 5.85], [1.762, 10.338, 6.68], [2.645, 7.499, 6.331], [8.332, 1.097, 7.33], [2.472, 10.2, 8.124], [7.482, 9.965, 5.51], [10.321, 6.966, 8.379], [2.684, 8.742, 10.383], [4.007, 6.961, 5.642], [0.582, 5.857, 9.299], [3.229, 10.17, 12.493], [2.395, 1.121, 5.925], [9.337, 10.031, 9.245], [3.96, 3.734, 10.303], [0.201, 0.15, 7.01], [9.241, 6.435, 7.258], [7.943, 5.784, 7.95], [0.184, 2.064, 10.481], [3.154, 8.936, 8.858], [9.299, 8.541, 11.512], [3.117, 2.508, 9.639], [5.884, 4.93, 5.357], [5.534, 4.16, 22.626], [5.536, 7.66, 22.62], [8.062, 0.667, 22.821], [0.543, 7.61, 20.19], [8.059, 7.665, 22.817], [4.278, 0.66, 24.204], [2.94, 2.365, 18.538], [9.527, 4.162, 24.216], [2.808, 7.657, 22.811], [0.696, 6.256, 18.173], [4.117, 9.592, 20.924], [0.287, 0.673, 22.622], [9.481, 2.636, 20.486], [8.257, 1.845, 17.32], [4.279, 4.158, 24.209], [5.468, 4.1, 20.567], [0.261, 0.812, 20.53], [5.568, 2.412, 24.583], [6.32, 6.518, 17.084], [0.283, 4.16, 22.633], [9.528, 7.663, 24.204], [4.605, 7.761, 20.573], [7.918, 2.363, 19.259], [3.128, 2.406, 24.638], [1.489, 2.355, 21.016], [4.292, 5.855, 14.941], [0.319, 9.415, 24.567], [1.011, 9.461, 20.933], [1.696, 9.411, 23.099], [0.286, 7.659, 22.622], [2.812, 0.663, 22.813], [3.129, 9.408, 24.625], [1.602, 5.808, 20.91], [5.253, 0.653, 20.521], [0.288, 4.182, 20.525], [10.112, 10.474, 16.171], [8.378, 5.918, 24.637], [9.531, 0.664, 24.207], [5.538, 0.67, 22.624], [1.692, 2.41, 23.112], [3.876, 4.037, 17.776], [5.567, 9.411, 24.571], [1.625, 3.89, 18.957], [6.944, 5.913, 23.109], [8.059, 0.451, 15.838], [8.059, 4.164, 22.829], [5.034, 8.715, 15.906], [3.129, 5.913, 24.635], [2.693, 5.691, 18.906], [6.946, 9.415, 23.108], [6.682, 2.371, 21.016], [1.267, 1.026, 18.609], [5.113, 5.05, 16.523], [6.555, 3.926, 18.932], [4.276, 7.658, 24.199], [1.691, 5.908, 23.111], [8.38, 9.414, 24.635], [3.329, 7.454, 15.579], [0.318, 5.915, 24.583], [6.944, 2.414, 23.114], [6.688, 5.732, 21.026], [6.621, 0.724, 19.022], [8.871, 7.229, 16.494], [9.696, 5.838, 20.403], [6.863, 9.726, 21.039], [0.638, 8.822, 18.257], [9.01, 8.211, 19.669], [4.177, 2.437, 20.137], [8.38, 2.413, 24.643], [5.567, 5.912, 24.576], [0.32, 2.41, 24.586], [2.808, 4.159, 22.826], [9.056, 0.36, 19.528], [9.969, 4.698, 15.671], [8.619, 2.151, 14.902], [4.876, 8.169, 12.014], [7.837, 6.084, 19.097], [6.12, 8.083, 19.297], [2.698, 7.616, 19.657], [5.926, 0.826, 16.056], [7.585, 9.386, 17.285], [0.303, 5.509, 12.508], [7.654, 9.479, 19.305], [4.246, 5.637, 20.146], [1.091, 10.184, 17.215], [4.361, 0.106, 16.694], [4.183, 0.334, 18.52], [1.31, 7.085, 15.434], [7.541, 9.412, 14.633], [8.956, 4.07, 18.077], [10.472, 6.328, 16.454], [3.076, 1.509, 16.597], [7.134, 8.324, 12.543], [2.637, 9.456, 16.245], [6.794, 4.075, 15.955], [6.993, 6.943, 14.38], [8.514, 3.49, 16.251], [6.971, 7.929, 15.91]]}, "structure_after_r2SCAN": {"cell_angstrom": [10.5, 10.5, 30.0], "elements": "Si Si O O O O O Si O O Si O O O Si O O O Si O O Si Si O O O O Si O O O O Si O Si O Si O Si O O O O O Si O Si Si Si O O Si Si O O O O O O Si O O O O O Si O Si Si O Si O O O O Hf O Hf Hf Hf O O O O O O Hf Hf Hf O O O Hf Hf Hf O O O O O Hf O O O O Hf Hf O O Hf O Hf O O O Hf Hf O O O Hf Hf O O Hf O Hf Hf O Hf O Hf O O O O O O O O O O O O O O O O Pr O O O O O Ta O Ta Ta O O O O Ta O Pr O O O Ta Ta", "tags": "00011101010000001100100100011011000111101101111110000000010110110001011022212212211211211212211211212222111122221212121212111122212211111111222211111111111111111111111111", "positions_angstrom": [[7.484, 8.54, 6.321], [7.099, 0.85, 6.31], [1.597, 6.34, 5.979], [5.651, 0.654, 12.077], [5.531, 4.329, 12.263], [8.154, 0.172, 11.615], [4.735, 9.194, 8.988], [3.37, 8.606, 11.814], [6.748, 2.186, 5.443], [0.181, 0.537, 11.107], [2.865, 2.581, 6.446], [6.34, 3.605, 7.554], [8.898, 7.745, 6.368], [1.711, 3.65, 6.01], [1.023, 4.974, 6.621], [5.766, 0.5, 7.21], [2.858, 4.903, 12.289], [8.16, 4.845, 12.016], [5.43, 6.338, 6.085], [4.28, 2.982, 5.806], [7.122, 2.594, 11.0], [6.027, 9.98, 8.46], [9.657, 0.68, 8.14], [3.157, 6.412, 16.903], [5.428, 6.012, 7.7], [2.886, 7.628, 7.936], [1.308, 4.886, 8.223], [4.012, 3.861, 11.903], [1.643, 6.325, 10.404], [9.919, 5.189, 6.429], [6.606, 0.375, 9.645], [9.887, 5.079, 10.064], [6.574, 5.019, 8.337], [10.076, 2.051, 8.934], [5.82, 3.424, 6.013], [1.678, 2.625, 10.304], [6.884, 1.009, 11.09], [3.717, 2.38, 12.568], [1.78, 6.064, 11.996], [6.456, 7.503, 5.655], [3.76, 1.1, 10.285], [9.988, 3.015, 11.565], [7.07, 8.876, 7.869], [2.395, 7.48, 12.67], [6.84, 4.149, 11.328], [6.556, 4.92, 9.933], [9.732, 4.613, 11.602], [4.05, 0.926, 11.894], [9.472, 9.946, 10.858], [3.097, 2.569, 8.046], [2.08, 8.963, 5.85], [1.762, 10.338, 6.68], [2.645, 7.499, 6.331], [8.332, 1.097, 7.33], [2.472, 10.2, 8.124], [7.482, 9.965, 5.51], [10.321, 6.966, 8.379], [2.636, 8.756, 10.368], [4.007, 6.961, 5.642], [0.577, 5.855, 9.294], [3.271, 10.127, 12.496], [2.395, 1.121, 5.925], [9.343, 10.02, 9.222], [4.006, 3.675, 10.275], [0.201, 0.15, 7.01], [9.241, 6.435, 7.258], [7.943, 5.784, 7.95], [0.2, 2.041, 10.476], [3.154, 8.936, 8.858], [9.362, 8.476, 11.422], [3.13, 2.468, 9.635], [5.884, 4.93, 5.357], [5.064, 4.009, 22.243], [5.066, 7.509, 22.236], [7.591, 0.516, 22.437], [0.111, 7.46, 19.794], [7.588, 7.514, 22.434], [3.807, 0.509, 23.82], [2.492, 2.213, 18.148], [9.057, 4.012, 23.832], [2.337, 7.506, 22.427], [0.288, 6.098, 17.806], [3.68, 9.438, 20.523], [-0.184, 0.522, 22.239], [9.044, 2.515, 20.041], [7.844, 1.746, 16.926], [3.808, 4.007, 23.826], [5.021, 3.955, 20.18], [-0.184, 0.662, 20.139], [5.097, 2.261, 24.2], [5.929, 6.371, 16.743], [-0.187, 4.009, 22.249], [9.057, 7.512, 23.821], [4.159, 7.608, 20.186], [7.46, 2.229, 18.862], [2.658, 2.255, 24.255], [1.031, 2.203, 20.636], [3.936, 5.709, 14.607], [-0.151, 9.264, 24.183], [0.554, 9.311, 20.545], [1.225, 9.26, 22.716], [-0.185, 7.508, 22.239], [2.341, 0.512, 22.43], [2.658, 9.257, 24.241], [1.172, 5.66, 20.531], [4.806, 0.505, 20.13], [-0.14, 4.044, 20.147], [9.687, 10.366, 15.808], [7.907, 5.767, 24.254], [9.06, 0.513, 23.824], [5.068, 0.519, 22.241], [1.221, 2.259, 22.729], [3.433, 3.857, 17.386], [5.097, 9.26, 24.188], [1.195, 3.728, 18.575], [6.473, 5.762, 22.726], [7.644, 0.333, 15.459], [7.589, 4.012, 22.446], [4.638, 8.539, 15.52], [2.659, 5.762, 24.252], [2.259, 5.537, 18.506], [6.476, 9.264, 22.724], [6.238, 2.228, 20.623], [0.828, 0.864, 18.239], [4.703, 4.905, 16.195], [6.102, 3.798, 18.53], [3.806, 7.507, 23.816], [1.221, 5.756, 22.728], [7.91, 9.263, 24.252], [2.919, 7.304, 15.196], [-0.152, 5.764, 24.2], [6.473, 2.263, 22.731], [6.234, 5.57, 20.646], [6.182, 0.585, 18.626], [8.462, 7.071, 16.17], [9.272, 5.694, 20.003], [6.419, 9.584, 20.655], [0.22, 8.678, 17.853], [8.573, 8.063, 19.265], [3.736, 2.278, 19.74], [7.909, 2.262, 24.26], [5.097, 5.761, 24.192], [-0.151, 2.259, 24.203], [2.338, 4.008, 22.443], [8.605, 0.222, 19.152], [9.57, 4.53, 15.232], [8.149, 2.002, 14.485], [4.877, 8.128, 11.805], [7.39, 5.951, 18.73], [5.692, 7.92, 18.927], [2.259, 7.463, 19.264], [5.497, 0.67, 15.652], [7.147, 9.236, 16.916], [0.31, 5.492, 12.478], [7.218, 9.332, 18.928], [3.804, 5.485, 19.753], [0.681, 10.044, 16.82], [3.925, -0.047, 16.285], [3.764, 0.159, 18.109], [0.9, 6.893, 15.09], [7.209, 9.253, 14.293], [8.492, 4.023, 17.624], [10.044, 6.139, 16.094], [2.596, 1.328, 16.204], [7.142, 8.127, 12.297], [2.229, 9.281, 15.864], [6.358, 3.948, 15.528], [6.719, 6.768, 14.061], [8.078, 3.375, 15.828], [6.56, 7.776, 15.58]]}, "notes_on_the_results": {"known_limit": "Where our DFT code holds a lanthanide's 4f shell in the core, it uses pslibrary's PAW files with an added f projector. That projector was set by agreement with VASP, so a repeat in VASP isn't wholly independent. "}, "run_times": ["melt and quench of 2 cells with the learned potential PET-MAD, 64 runs (170 atoms): 3,091 to 5,997 s each on 4 vCPUs (AMD EPYC, Intel Xeon).", "r²SCAN relaxation in our DFT code, 128 runs (170 atoms): 136 to 836 s each on 16 vCPUs (AMD EPYC, Intel Xeon).", "HSE06 single point in our DFT code, 4 runs (170 atoms): 491 to 578 s each on 16 vCPUs (AMD EPYC)."]}